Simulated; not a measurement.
{"formula": "ZrCl2", "space_group": "R3m", "property": "electronic permittivity and Born charges", "method": {"name": "HSE06 perturbation theory, with the ions held, on the structure from r²SCAN+rVV10", "program": "dft", "known_error": "In our tests of HSE06 on 19 crystals without moments, the electronic permittivity was typically 2% from the measured one, and at worst 35% too low."}, "notes": ["The indices and the reflectance, at normal incidence, hold well below the gap and above the vibrations, and the polarisability is by Clausius and Mossotti's relation. A single permittivity is a mean over directions, and the single index and the reflectance follow from the mean electronic permittivity. The principal indices are listed lowest first, and the birefringence is their spread.", "Tensors have x along a and y in the plane of a and b, and a Born tensor is that of the atom at its site's listed position, with a row for each direction of the field. An element's sites are numbered in the structure's order.", "The structure's stability wasn't tested in HSE06."], "caution": "Some of these results are doubtful; see the notes after them.", "structure": {"cell": {"a": 3.389, "c": 19.378}, "sites": [["Zr", "3a", 0, 0, 0], ["Cl", "3a", 0, 0, 0.245], ["Cl", "3a", 0, 0, 0.4217]], "relaxed_in": "r²SCAN+rVV10", "starting_structure": "a measured one from the Crystallography Open Database"}, "values": {"electronic_permittivity": 8.66, "refractive_index": 2.94, "principal_refractive_indices": [1.899, 3.345, 3.345], "birefringence": 1.446, "reflectance_below_the_gap": 0.243, "electronic_polarisability_Å3_per_formula_unit": 11.0, "electronic_permittivity_tensor": [[11.2, 0, 0], [0, 11.2, 0], [0, 0, 3.61]], "born_charges_e": [{"site": "Zr", "mean": 1.23, "tensor": [[1.32, 0, 0], [0, 1.32, 0], [0, 0, 1.04]]}, {"site": "Cl1", "mean": -0.61, "tensor": [[-0.66, 0, 0], [0, -0.66, 0], [0, 0, -0.51]]}, {"site": "Cl2", "mean": -0.61, "tensor": [[-0.66, 0, 0], [0, -0.66, 0], [0, 0, -0.53]]}]}, "ground_state": {"method": "r²SCAN+rVV10", "program": "dft", "energy_above_hull_meV_per_atom": 0, "magnetic_order": "none"}, "notes_on_the_results": {"notes": ["Those differ slightly, which adds to the error of any difference between the runs, and can by itself fail a check.", "The field's first k-mesh was too coarse, so HSE06's response is from a finer one.", "Where the gap without exact exchange is narrow or closed, as it is here, HSE06's electronic permittivity can be far off.", "The remaining notes are on the crystal's structure and ground state.", "Learned potentials relaxed some other structures of this formula and put them higher, and DFT didn't calculate them, so one may still be lower.", "At its size, the gap in r²SCAN+rVV10 is typically 20 to 40% too narrow, by our tests, and can be under half the real one."]}, "run_times": {"this_property": ["HSE06 single point (3 atoms, 81 k-points): 5 s on 16 vCPUs (AMD EPYC).", "HSE06 DFPT permittivity and Born charges with their ground state (3 atoms, 81 k-points): 2.6 min on 16 vCPUs (AMD EPYC).", "HSE06 DFPT permittivity and Born charges with their ground state (3 atoms, 432 k-points, further k-points of its own for the field's response): 42 s on 16 vCPUs (AMD EPYC).", "Together these used 55 vCPU-minutes."]}}